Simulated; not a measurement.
{"formula": "La5S4Br", "space_group": "R-3m", "property": "relaxed structure and formation energy", "method": {"name": "r²SCAN+rVV10", "program": "dft"}, "notes": ["A learned potential took the relaxation's first steps, and DFT finished it. No distortion of lower symmetry was looked for, except any that an order of spins or orbitals brings, so the crystal may be unstable against one.", "The hull is built from a list of measured and predicted phases of these elements, in the same method. Most of those were relaxed by a learned potential and then loosely by DFT, which in a few left the potential's cell as it was.", "The states at the Fermi level are averaged over about 0.1 eV.", "A label such as La1 counts that element's sites, in the structure's order.", "Our list of phases has no other structure of this formula, so none was compared."], "values": {"formation_energy_eV_per_atom": -2.28, "energy_above_hull_meV_per_atom": 15, "cohesive_energy_eV_per_atom": 5.77, "band_gap_eV": 0.0, "states_at_fermi_level_per_eV_per_atom": 0.54, "unenhanced_sommerfeld_coefficient_mJ_per_K2_per_mol_of_atoms": 1.28, "density_g_per_cm3": 5.8, "volume_Å3_per_atom": 25.84, "magnetic_order": "none", "dimensions_of_bonding": 3, "is_polar": false, "nearest_neighbours_Å": {"La–S": 2.87, "La–Br": 3.13}, "neighbours": {"La1": "6 S at 2.93 Å [LaS₆ octahedron]", "La2": "3 S at 2.87 Å and 3 Br at 3.13 Å [LaS₃Br₃ octahedron, angles 83 to 93°]", "La3": "6 S (3 at 2.91 and 3 at 2.95 Å) [LaS₆ octahedron]", "S1": "6 La (3 at 2.87 and 3 at 2.91 Å)", "S2": "6 La (3 at 2.93 and 3 at 2.95 Å)", "Br": "6 La at 3.13 Å"}, "lowest_mixture_of_other_formulas": [{"formula": "LaS", "space_group": "Fm-3m", "share_of_atoms": 0.733, "formation_energy_eV_per_atom": -2.466, "structure_is_from": "the Materials Project"}, {"formula": "La3SBr3", "space_group": "I4_132", "share_of_atoms": 0.233, "formation_energy_eV_per_atom": -2.085, "structure_is_from": "Alexandria"}, {"formula": "La", "share_of_atoms": 0.033}], "energy_above_that_mixture_meV_per_atom": 15}, "structure": {"cell": {"a": 4.152, "c": 51.928}, "sites": [["La", "3a", 0, 0, 0], ["La", "6c", 0, 0, 0.2055], ["La", "6c", 0, 0, 0.3988], ["S", "6c", 0, 0, 0.0974], ["S", "6c", 0, 0, 0.3008], ["Br", "3b", 0, 0, 0.5]], "relaxed_in": "r²SCAN+rVV10", "before_relaxation": {"source": "a calculated one from the Alexandria database", "space_group": "R-3m", "cell": {"a": 4.155, "c": 52.368}, "sites": [["La", "3a", 0, 0, 0], ["La", "6c", 0, 0, 0.2061], ["La", "6c", 0, 0, 0.3986], ["S", "6c", 0, 0, 0.097], ["S", "6c", 0, 0, 0.3009], ["Br", "3b", 0, 0, 0.5]]}}, "notes_on_the_results": {"notes": ["Through their 6 S, La1 and La3 each share edges with 12 La, and corners with 6 La (La–S–La 179 to 180°). Through its 3 S and 3 Br, La2 shares edges with 12 La, and corners with 6 La (La–S/Br–La 179 to 180°).", "The formation energy is relative to double hcp La, orthorhombic S₈ and solid Br₂.", "The relaxed crystal is itself among the listed phases, one from Alexandria.", "No lower state came from starting with parallel or opposed spins."], "on_the_method": {"known_error": "On compounds with a large volume per atom in our tests, it missed measured formation enthalpies by 0.06 eV per atom and volumes by 1.7% on average. Its competing phases and elements may have used any of our builds. Put on one zero, their energies agreed within 0.13 meV per atom in nine of ten, but about one magnetic run in fifty ended in another state."}}, "run_times": {"relaxation_and_ground_state": ["The learned potential PET-MAD, first guess at the structure, which DFT may not use (10 atoms): 10 s on 4 vCPUs (Intel Xeon).", "r²SCAN+rVV10 single point, 5 runs (10 atoms): from 12 s (169 k-points, light settings) to 31 s (49 k-points, spin-polarised) on 4 vCPUs (Intel Xeon), summing to 1.8 min.", "r²SCAN+rVV10 single point, 8 runs (spin-polarised, light settings): from 4 s (10 atoms, 169 k-points) to 22 s (20 atoms, 98 k-points) on 16 vCPUs, summing to 88 s.", "r²SCAN+rVV10 relaxation (10 atoms, 196 k-points, 6 steps): 16 s on 16 vCPUs (Intel Xeon).", "r²SCAN+rVV10 single point with band energies (10 atoms, 200 k-points, bands at 111 k-points): 15 s on 16 vCPUs (Intel Xeon).", "Together these used 40 vCPU-minutes."]}}